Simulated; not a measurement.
{"formula": "HgTe", "space_group": "Fm-3m", "property": "surface energy and work function", "of": {"face": "(1 1 0)", "termination": "half a plane of HgTe, with HgTe at 2.14 Å beneath it as cut"}, "method": {"name": "r²SCAN+rVV10 on a slab", "program": "dft", "known_error": "In our r²SCAN tests, work functions were 0.2 eV too low on average and up to 0.7 (37 faces of 16 crystals), and five elements' mean surface energies within 21% of measurement; compounds' are untested."}, "notes": ["The surface stress is rough: in our test on one face of a metal, it went from 0.8 to 1.9 N/m with the mesh and the thickness.", "The cut leaves half of one plane on each side, and a face that ends in a whole plane can have very different values.", "The cut breaks 15.5 Hg–Te (3.02 Å) bonds per nm², for the two new faces together.", "The slab is bare and stoichiometric. A learned potential (PET-OMat) chose its cut and starting positions, from which r²SCAN+rVV10 relaxed it, with its middle held. A reconstruction may have been missed, and no other thickness was tried.", "The values leave out spin–orbit coupling.", "The remaining notes are on the crystal's structure and ground state.", "A real form can lie above another if it is made at high pressure or temperature. DFT can also misrank two forms, as r²SCAN puts rutile above anatase, and hcp Co above bcc."], "caution": "The crystal's structure or ground state is in some doubt; see the notes after the results.", "structure": {"cell": {"a": 6.045}, "sites": [["Hg", "4a", 0, 0, 0], ["Te", "4b", 0.5, 0.5, 0.5]], "relaxed_in": "r²SCAN+rVV10", "starting_structure": "a calculated one from the Materials Project", "slab": {"atoms": 28, "thickness_A": 15.0, "surface_cell": {"a": 6.04, "b": 8.55, "gamma": 90.0}}}, "values": {"surface_energy_J_per_m2": 0.53, "work_function_eV": 4.98, "tensile_surface_stress_averaged_over_directions_N_per_m": 0.7, "outer_atoms_move_out_from_slab_middle_A": {"Te": -0.07, "Hg": -0.38}}, "measured": ["Measured on HgTe (F-43m): work function 5.9 eV."], "ground_state": {"method": "r²SCAN+rVV10", "program": "dft", "energy_above_hull_meV_per_atom": 94, "magnetic_order": "none"}, "notes_on_the_results": {"notes": ["Another cut of this face gives 0.55 J/m².", "The remaining notes are on the crystal's structure and ground state.", "The crystal's relaxation moved far from the starting structure.", "The crystal's relaxation began in space group Cmcm with 4 atoms in the primitive cell, and ended within 0.03 Å of the higher symmetry of space group Fm-3m.", "The crystal lies 94 meV per atom above another structure of this formula, a measured one (COD 1537778) in space group F-43m."]}, "run_times": {"this_property": ["The learned potential PET-OMat, first guess at the structure, which DFT may not use (2 atoms): 11 s on 4 vCPUs (AMD EPYC).", "The learned potential PET-OMat, screening and relaxations of candidate slabs, 4 runs (at most 112 atoms): from 34 s (1 face) to 2.1 min (8 faces) on 16 vCPUs (AMD EPYC), summing to 5.6 min.", "r²SCAN+rVV10 relaxation in a fixed cell, 5 runs (cell with vacuum): from 13 s (10 atoms, 81 k-points, 5 steps) to 85 s (48 atoms, 18 k-points, 6 steps) on 16 vCPUs (AMD EPYC), summing to 3.4 min.", "r²SCAN+rVV10 single point, 5 runs: from 19 s (14 atoms, 117 k-points, cell with vacuum) to 56 s (48 atoms, 36 k-points, cell with vacuum) on 16 vCPUs (AMD EPYC), summing to 2.9 min.", "r²SCAN+rVV10 single point, 5 runs: from 24 s (10 atoms, 169 k-points, cell with vacuum) to 72 s (4 atoms, 1,953 k-points) on 4 vCPUs (AMD EPYC), summing to 3.9 min.", "Together these used 3.5 vCPU-hours.", "These runs were for 5 cuts of its faces together."]}}